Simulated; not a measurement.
{"material": "amorphous SiO₂/largely crystalline HfO₂ with an oxide layer of Pb", "family": "dipole layers between amorphous silica and largely crystalline hafnia", "design": {"dopant": "Pb", "codopant": null, "share": 50}, "added_cations_1e14_per_cm2": {"Pb": 7.26}, "method": "Learned potentials made this structure. NEP89 quenched the two films, and PET-MAD relaxed them, and then, with every mass set to 25 u, melted the middle of the stack at 5000 K, held it at 3200 K for 4.5 ps, cooled it to 1400 K in 9 ps and then to 100 K, and relaxed it. r²SCAN at 500 eV (PAW, Γ point, dipole correction) then relaxed it for up to 12 steps, towards 0.12 eV/Å. Atoms tagged 0 stayed where the potentials put them, and those tagged 2 moved as one body. The undoped stacks' and crystalline oxides' values were calculated beforehand in the DFT code, with the same PAW files. A threshold shift is the vacuum step of a blank, which is the same stack with a layer of HfO₂, less this stack's.", "check_against_measurements": "This method missed its check: for six elements, differences between mean shifts were 0.32 V off, where 0.25 was allowed and predicting no change gives 0.44. That supports a large change's direction, and not its size. The other quantities are unchecked. No measured shift was compared for Pb.", "limits": "There is no silicon channel, gate metal or fixed charge, and the layer was put at the interface by hand. The potentials have no explicit long-range electrostatics. PET-MAD's energies favour large dipoles more than r²SCAN's do, so it probably exaggerates differences between layers. The slab's free faces can set its gap. The melt's height is fixed by an assumed volume for each oxide, which the added thickness mostly repeats.", "note": "This is one small glass. Its step scatters from glass to glass by 0.6 to 1.2 V, depending on the layer, so only the mean of many is a prediction. A state's shares are as the DFT code divides it among the atoms, and another division would give other shares.", "zero_of_the_shifts": "The blank only adds HfO₂ to HfO₂, which should shift nothing, yet its vacuum step lies 0.26 ± 0.05 V from that of the stack with no layer, for an unknown cause. So the zero of these shifts is unsure by about that much, and those from the blank were mostly more negative than the measured ones.", "threshold_shift_of_all_cells_V": {"mean": -0.876, "standard_error": 0.071, "cells": 128, "mean_from_the_stack_with_no_layer": -0.611}, "r2SCAN": {"vacuum_step_hafnia_less_silica_eV": -0.646, "slab_gap_eV": 3.564, "highest_filled_state_shares": {"O": 0.74, "Si": 0.01, "Hf": 0.04, "Pb": 0.21}, "lowest_empty_state_shares": {"O": 0.39, "Si": 0.0, "Hf": 0.07, "Pb": 0.54}, "threshold_shift_V": -0.304, "largest_force_left_eV_per_angstrom": 0.108, "dopants": {"Pb": {"effective_coordination_number": 3.39, "oxygen_bond_angstrom": 2.345, "share_of_its_oxygens_on_Si": 0.24, "share_of_its_oxygens_on_Hf": 0.76}}, "Si_O_Si_bridges": 45, "oxygens_on_one_Si": 6, "O_O_bonds": 0}, "structure_from_the_learned_potentials": {"cell_angstrom": [10.5, 10.5, 30.0], "elements": "O O O O Si O O Si O O O Si O O Si O O Si O O O O O O O O O O Si O Si O Si O O Si O Si O O O O Si O Si O O Si O O Si Si Si O O Si O O O O O Si Si O Si Si O Si Si Si O O O O O O O O O O Hf Hf Hf Hf Hf O Hf O O Hf Hf O O O O O O O O Hf O O O Hf Hf O Hf O O Hf Hf O Hf O O Hf O O O O O O Hf O O Hf Hf Hf O O Hf Hf Hf O Hf O O O O O O O O O Pb O O Pb O Pb Pb O Pb O O O Pb O Pb Pb", "tags": "0100001010110000100011001011011001110111011010101010100011111110001101102121212122212111221212222211221212211112222121111221121121112222111112211111111111111111", "positions_angstrom": [[1.927, 1.31, 7.814], [8.252, 4.688, 18.823], [3.949, 4.829, 6.043], [0.362, 1.265, 5.694], [1.901, 1.433, 6.182], [4.692, 8.739, 5.559], [8.849, 4.478, 11.625], [2.369, 4.428, 6.173], [1.442, 1.534, 15.586], [0.579, 6.617, 7.617], [0.231, 6.38, 11.973], [6.414, 6.168, 11.578], [9.398, 4.539, 7.394], [5.057, 4.369, 8.244], [8.849, 8.543, 6.239], [2.846, 0.21, 5.667], [0.89, 8.885, 12.269], [0.757, 1.27, 8.931], [10.086, 7.746, 5.518], [2.122, 8.178, 6.038], [1.488, 1.692, 12.902], [10.376, 0.059, 14.067], [7.41, 8.107, 5.606], [7.438, 3.297, 8.62], [5.614, 2.871, 10.487], [5.612, 6.641, 6.853], [4.732, 7.854, 9.577], [2.436, 7.321, 10.843], [5.364, 5.053, 6.813], [0.923, 4.021, 12.022], [4.584, 2.647, 11.741], [6.166, 9.104, 7.677], [8.04, 3.655, 7.142], [4.674, 1.084, 12.167], [0.132, 4.972, 9.71], [9.75, 8.959, 9.14], [9.86, 1.13, 8.126], [0.553, 1.512, 14.23], [4.958, 3.506, 13.026], [0.829, 2.076, 10.284], [2.357, 2.89, 5.62], [8.561, 9.485, 10.142], [10.305, 9.051, 13.503], [6.804, 4.389, 6.332], [1.6, 2.638, 11.607], [1.598, 4.3, 7.629], [4.213, 9.041, 11.862], [5.981, 8.136, 6.37], [6.72, 10.016, 11.935], [1.528, 5.65, 5.418], [5.208, 10.268, 11.449], [9.491, 1.085, 6.539], [6.155, 3.944, 9.395], [8.904, 10.156, 6.087], [3.611, 9.394, 7.865], [0.962, 7.053, 6.1], [6.719, 5.562, 13.039], [10.449, 7.734, 9.93], [8.859, 8.848, 12.789], [0.534, 10.044, 9.246], [6.56, 5.248, 10.257], [7.884, 8.966, 11.521], [3.985, 7.681, 10.993], [8.875, 8.168, 7.813], [4.966, 9.235, 8.756], [0.256, 5.11, 8.132], [4.774, 6.476, 11.732], [10.308, 4.947, 11.288], [3.306, 9.262, 6.266], [0.901, 7.661, 11.218], [5.179, 10.418, 9.825], [8.444, 2.309, 6.319], [2.548, 6.573, 24.519], [3.125, 7.618, 16.934], [2.544, 1.324, 24.522], [6.345, 0.151, 20.915], [6.046, 9.014, 24.578], [9.46, 10.38, 20.968], [4.293, 1.364, 22.568], [9.148, 7.708, 20.253], [9.546, 5.202, 23.048], [4.296, 2.617, 24.152], [0.797, 7.866, 24.15], [5.143, 7.554, 17.454], [7.795, 7.866, 24.15], [2.706, 5.342, 20.931], [0.676, 7.026, 20.359], [2.27, 0.154, 20.754], [7.795, 1.366, 22.567], [0.796, 2.616, 24.151], [10.14, 4.044, 19.332], [2.547, 9.014, 24.582], [6.891, 6.75, 18.298], [0.798, 4.088, 22.762], [0.792, 1.365, 22.566], [2.546, 3.765, 24.58], [9.545, 6.57, 24.52], [7.793, 6.616, 22.565], [9.382, 2.497, 20.332], [1.727, 1.977, 17.522], [6.044, 6.573, 24.52], [9.546, 3.762, 24.573], [0.519, 0.573, 18.503], [2.548, 10.452, 23.053], [0.455, 1.142, 20.436], [6.046, 1.324, 24.522], [6.046, 5.202, 23.049], [5.516, 5.913, 16.152], [9.684, 5.341, 20.886], [7.728, 9.306, 20.413], [7.122, 5.07, 17.066], [7.796, 9.339, 22.762], [6.046, 10.453, 23.052], [9.547, 9.01, 24.573], [6.047, 3.764, 24.577], [8.881, 2.735, 16.186], [4.294, 6.614, 22.563], [1.388, 2.819, 19.628], [8.429, 0.843, 16.387], [2.874, 3.65, 17.637], [5.967, 5.281, 20.905], [4.296, 4.087, 22.762], [4.296, 7.864, 24.15], [10.356, 3.112, 17.451], [8.593, 4.867, 15.82], [7.796, 2.617, 24.151], [7.69, 6.212, 20.232], [2.582, 9.429, 19.219], [4.296, 9.337, 22.763], [2.561, 7.876, 20.682], [2.467, 5.654, 17.452], [4.385, 6.941, 20.498], [9.548, 10.452, 23.05], [0.8, 9.338, 22.763], [2.546, 5.202, 23.05], [7.796, 4.089, 22.761], [6.384, 7.794, 20.655], [7.781, 9.739, 18.51], [1.985, 5.431, 15.597], [5.394, 9.17, 16.322], [0.874, 5.699, 18.752], [9.546, 1.32, 24.523], [0.795, 6.613, 22.565], [6.973, 3.105, 16.874], [3.656, 3.59, 20.027], [0.086, 8.048, 14.711], [2.998, 0.317, 17.649], [7.567, 3.503, 13.068], [3.107, 2.907, 11.151], [0.05, 5.78, 14.536], [4.378, 5.447, 14.113], [9.877, 2.621, 14.399], [3.23, 9.554, 15.684], [4.454, 8.588, 19.116], [7.201, 7.53, 11.259], [4.157, 5.951, 18.705], [6.35, 0.562, 17.374], [0.895, 8.438, 18.918], [7.138, 2.316, 20.635], [9.686, 9.514, 17.256]]}, "structure_after_r2SCAN": {"cell_angstrom": [10.5, 10.5, 30.0], "elements": "O O O O Si O O Si O O O Si O O Si O O Si O O O O O O O O O O Si O Si O Si O O Si O Si O O O O Si O Si O O Si O O Si Si Si O O Si O O O O O Si Si O Si Si O Si Si Si O O O O O O O O O O Hf Hf Hf Hf Hf O Hf O O Hf Hf O O O O O O O O Hf O O O Hf Hf O Hf O O Hf Hf O Hf O O Hf O O O O O O Hf O O Hf Hf Hf O O Hf Hf Hf O Hf O O O O O O O O O Pb O O Pb O Pb Pb O Pb O O O Pb O Pb Pb", "tags": "0100001010110000100011001011011001110111011010101010100011111110001101102121212122212111221212222211221212211112222121111221121121112222111112211111111111111111", "positions_angstrom": [[1.927, 1.31, 7.814], [8.433, 4.387, 18.784], [3.949, 4.829, 6.043], [0.362, 1.265, 5.694], [1.901, 1.433, 6.182], [4.692, 8.739, 5.559], [8.836, 4.406, 11.62], [2.369, 4.428, 6.173], [1.637, 1.338, 15.566], [0.579, 6.617, 7.617], [0.263, 6.272, 11.938], [6.438, 6.153, 11.576], [9.398, 4.539, 7.394], [5.057, 4.369, 8.244], [8.849, 8.543, 6.239], [2.846, 0.21, 5.667], [0.933, 8.745, 12.277], [0.757, 1.27, 8.931], [10.086, 7.746, 5.518], [2.122, 8.178, 6.038], [1.534, 1.522, 12.878], [10.557, -0.2, 14.183], [7.41, 8.107, 5.606], [7.438, 3.297, 8.62], [5.593, 2.854, 10.466], [5.612, 6.641, 6.853], [4.745, 7.846, 9.56], [2.463, 7.25, 10.797], [5.364, 5.053, 6.813], [0.886, 3.899, 12.063], [4.631, 2.629, 11.765], [6.166, 9.104, 7.677], [8.04, 3.655, 7.142], [4.737, 1.064, 12.183], [0.143, 4.896, 9.704], [9.763, 8.94, 9.149], [9.86, 1.13, 8.126], [0.688, 1.279, 14.254], [5.036, 3.492, 13.041], [0.872, 2.03, 10.296], [2.357, 2.89, 5.62], [8.59, 9.473, 10.16], [10.356, 8.847, 13.52], [6.804, 4.389, 6.332], [1.624, 2.547, 11.647], [1.598, 4.3, 7.629], [4.207, 9.024, 11.834], [5.981, 8.136, 6.37], [6.733, 9.948, 11.953], [1.528, 5.65, 5.418], [5.232, 10.239, 11.453], [9.491, 1.085, 6.539], [6.151, 3.931, 9.398], [8.904, 10.156, 6.087], [3.611, 9.394, 7.865], [0.962, 7.053, 6.1], [6.749, 5.591, 13.051], [10.461, 7.699, 9.923], [8.9, 8.8, 12.792], [0.537, 10.028, 9.22], [6.565, 5.228, 10.26], [7.919, 8.924, 11.531], [4.002, 7.652, 10.975], [8.875, 8.168, 7.813], [4.966, 9.235, 8.756], [0.256, 5.11, 8.132], [4.803, 6.468, 11.726], [10.307, 4.841, 11.283], [3.306, 9.262, 6.266], [0.926, 7.557, 11.195], [5.201, 10.41, 9.828], [8.444, 2.309, 6.319], [2.699, 6.245, 24.523], [3.296, 7.291, 16.905], [2.695, 0.995, 24.526], [6.5, -0.19, 20.911], [6.196, 8.685, 24.581], [9.62, 10.052, 20.968], [4.444, 1.035, 22.571], [9.298, 7.369, 20.257], [9.697, 4.874, 23.051], [4.447, 2.288, 24.155], [0.948, 7.537, 24.153], [5.297, 7.246, 17.462], [7.946, 7.538, 24.153], [2.837, 5.022, 20.93], [0.84, 6.68, 20.368], [2.416, -0.171, 20.759], [7.946, 1.038, 22.57], [0.947, 2.287, 24.154], [10.292, 3.715, 19.329], [2.697, 8.685, 24.585], [7.028, 6.424, 18.291], [0.948, 3.759, 22.765], [0.943, 1.036, 22.569], [2.697, 3.436, 24.583], [9.695, 6.242, 24.523], [7.944, 6.287, 22.568], [9.532, 2.18, 20.344], [1.879, 1.67, 17.528], [6.195, 6.244, 24.523], [9.697, 3.433, 24.576], [0.669, 0.243, 18.503], [2.699, 10.124, 23.056], [0.602, 0.822, 20.442], [6.196, 0.995, 24.526], [6.196, 4.874, 23.052], [5.624, 5.592, 16.152], [9.845, 5.004, 20.883], [7.896, 8.971, 20.429], [7.239, 4.742, 17.063], [7.946, 9.01, 22.765], [6.197, 10.124, 23.055], [9.697, 8.682, 24.576], [6.197, 3.436, 24.58], [8.997, 2.405, 16.206], [4.444, 6.285, 22.566], [1.536, 2.486, 19.606], [8.577, 0.521, 16.414], [3.024, 3.344, 17.637], [6.12, 4.947, 20.897], [4.446, 3.758, 22.766], [4.446, 7.536, 24.153], [10.489, 2.769, 17.447], [8.656, 4.551, 15.743], [7.947, 2.288, 24.154], [7.843, 5.875, 20.223], [2.723, 9.099, 19.239], [4.447, 9.008, 22.766], [2.71, 7.559, 20.696], [2.616, 5.333, 17.463], [4.542, 6.625, 20.51], [9.698, 10.123, 23.053], [0.95, 9.01, 22.767], [2.697, 4.873, 23.053], [7.946, 3.76, 22.764], [6.54, 7.459, 20.649], [7.957, 9.401, 18.523], [2.054, 5.163, 15.618], [5.572, 8.864, 16.336], [1.038, 5.359, 18.754], [9.697, 0.991, 24.526], [0.946, 6.284, 22.569], [7.11, 2.781, 16.925], [3.827, 3.284, 20.031], [0.082, 7.753, 14.652], [3.132, -0.014, 17.648], [7.64, 3.568, 13.236], [3.128, 2.881, 11.236], [0.153, 5.486, 14.517], [4.443, 5.406, 14.144], [9.977, 2.346, 14.418], [3.406, 9.259, 15.704], [4.601, 8.264, 19.118], [7.245, 7.494, 11.224], [4.306, 5.633, 18.716], [6.517, 0.235, 17.422], [1.05, 8.089, 18.918], [7.276, 1.972, 20.629], [9.857, 9.181, 17.272]]}, "run_times": ["melt and quench of 2 cells with the learned potential PET-MAD, 64 runs (160 atoms): 1,930 to 5,071 s each on 4 vCPUs (AMD EPYC, Intel Xeon).", "r²SCAN relaxation, 128 runs (160 atoms): 90 to 915 s each on 16 vCPUs (AMD EPYC, Intel Xeon).", "HSE06 single point, 4 runs (160 atoms): 415 to 471 s each on 16 vCPUs (AMD EPYC)."]}